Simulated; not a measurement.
{"formula": "Fe2C2N3H3F5", "space_group": "C2/c", "property": "dielectric response", "method": {"name": "r²SCAN+U (U = 2.5 eV on Fe) finite displacements for the vibrations and the Born charges, by forces and Berry phases, and HSE06 perturbation theory for the electronic permittivity, at 0 K, in its magnetic order", "program": "dft", "known_error": "In our tests of this method on magnetic insulators in which HSE06 gave a value, most of them with a U, the electronic permittivity was typically 5% from the measured one (12 crystals, whose mean errors reached 10%), and the static one typically 7% (15, many measured at room temperature, whose mean errors reached 21%), but no tested crystal was molecular or hydrogen-bonded."}, "notes": ["Perturbation theory here doesn't take r²SCAN with spin, so the electronic permittivity is HSE06's, on the same structure.", "HSE06, or a U, can also open a gap in a crystal that is really a metal, and an insulator's response then doesn't apply to it.", "Harmonic stretches of bonds to H lie several per cent above the real ones.", "Any group that turns in the real crystal, and would add to the static permittivity, is held here in one orientation.", "The indices and the reflectance, at normal incidence, hold well below the gap and above the vibrations, and the polarisability is by Clausius and Mossotti's relation. A single permittivity is a mean over directions, and the single index and the reflectance follow from the mean electronic permittivity. The principal indices are listed lowest first, and the birefringence is their spread.", "Tensors have x along a and y in the plane of a and b, and a Born tensor is that of the atom at its site's listed position, with a row for each direction of the field. An element's sites are numbered in the structure's order.", "The listed frequencies are harmonic, at Γ and transverse, with each degenerate set given once. Stability away from Γ wasn't calculated.", "The remaining notes are on the crystal's structure and ground state.", "Without a U, r²SCAN can turn an insulating oxide or halide with moments into a metal.", "r²SCAN can give a metal moments that are too large, or that the real one lacks, and can choose the wrong order."], "caution": "Some of these results are doubtful; see the notes after them.", "structure": {"cell": {"a": 11.699, "b": 9.462, "c": 7.479, "beta": 129.09}, "sites": [["Fe", "4a", 0, 0, 0], ["Fe", "4c", 0.25, 0.25, 0], ["C", "8f", 0.1177, 0.4552, 0.3818], ["N", "4e", 0, 0.3695, 0.25], ["N", "8f", 0.0755, 0.4122, 0.8345], ["H", "4e", 0, 0.2613, 0.25], ["H", "8f", 0.2294, 0.4193, 0.5071], ["F", "4e", 0, 0.076, 0.25], ["F", "8f", 0.1503, 0.139, 0.7091], ["F", "8f", 0.1522, 0.1386, 0.0878]], "relaxed_in": "r²SCAN", "starting_structure": "a measured one from the Crystallography Open Database"}, "values": {"static_permittivity": 6.35, "electronic_permittivity": 2.63, "ionic_permittivity": 3.72, "refractive_index": 1.62, "principal_refractive_indices": [1.507, 1.67, 1.682], "birefringence": 0.175, "reflectance_below_the_gap": 0.056, "electronic_polarisability_Å3_per_formula_unit": 13.6, "static_permittivity_tensor": [[6.6, 0, -0.71], [0, 5.85, 0], [-0.71, 0, 6.6]], "electronic_permittivity_tensor": [[2.44, 0, 0.26], [0, 2.79, 0], [0.26, 0, 2.66]], "born_charges_e": [{"site": "Fe1", "mean": 3.67, "tensor": [[3.62, 0.19, 0.1], [0.03, 3.62, -0.2], [0.23, -0.36, 3.77]]}, {"site": "Fe2", "mean": 2.31, "tensor": [[2.4, 0.18, 0], [0.14, 2.51, -0.17], [0.06, -0.12, 2.02]]}, {"site": "C", "mean": 0.32, "tensor": [[0.19, 0.17, 0.04], [0.17, 0.58, 0.23], [0.05, 0.18, 0.19]]}, {"site": "N1", "mean": -0.56, "tensor": [[-0.28, 0, -0.14], [0, -1.06, 0], [-0.1, 0, -0.33]]}, {"site": "N2", "mean": -0.43, "tensor": [[-0.4, 0, -0.01], [0.17, -0.61, 0.24], [-0.05, 0.06, -0.28]]}, {"site": "H1", "mean": 0.58, "tensor": [[0.34, 0, -0.1], [0, 1.1, 0], [-0.08, 0, 0.31]]}, {"site": "H2", "mean": 0.22, "tensor": [[0.23, 0.01, 0], [-0.01, 0.13, -0.03], [0, -0.01, 0.31]]}, {"site": "F1", "mean": -1.3, "tensor": [[-1.25, 0, 0.66], [0, -1.1, 0], [0.63, 0, -1.55]]}, {"site": "F2", "mean": -1.21, "tensor": [[-0.87, -0.2, -0.19], [-0.26, -1.3, -0.58], [-0.29, -0.63, -1.44]]}, {"site": "F3", "mean": -1.26, "tensor": [[-1.55, -0.68, -0.11], [-0.65, -1.33, -0.02], [-0.07, 0, -0.89]]}], "infrared_active_frequencies_cm-1": [71, 80, 102, 104, 110, 119, 129, 133, 156, 160, 175, 185, 189, 198, 200, 209, 215, 235, 238, 273, 309, 311, 348, 362, 375, 445, 500, 501, 518, 520, 635, 700, 808, 853, 873, 970, 1004, 1049, 1156, 1174, 1244, 1322, 1438, 1539, 1564, 3292, 3297, 3422], "permittivity_that_each_adds": [0.03, 0.53, 0.06, 0.01, 0.06, 0.17, 0.07, 0.13, 0.19, 0.43, 0.16, 0.01, 0.01, 0.17, 0.04, 0.1, 0.17, 0.15, 0.13, 0.04, 0.19, 0.0, 0.03, 0.09, 0.04, 0.13, 0.23, 0.24, 0.0, 0.04, 0.03, 0.0, 0.03, 0.0, 0.0, 0.0, 0.0, 0.01, 0.0, 0.0, 0.0, 0.0, 0.0, 0.0, 0.0, 0.0, 0.0, 0.01], "other_optical_frequencies_cm-1": [66, 74, 95, 118, 126, 143, 153, 162, 172, 182, 188, 199, 248, 249, 265, 302, 397, 400, 482, 544, 555, 639, 696, 804, 848, 879, 968, 1002, 1046, 1160, 1182, 1244, 1323, 1441, 1541, 1560, 3291, 3296, 3425], "highest_polar_longitudinal_frequency_cm-1": 3442}, "ground_state": {"method": "r²SCAN", "program": "dft", "energy_above_hull_meV_per_atom": 98, "magnetic_order": "antiferromagnetic"}, "notes_on_the_results": {"notes": ["For one entry of the Born tensor of the site Fe2, r²SCAN+U, on its own structure, gives 2.02 e and HSE06 gives −0.57 e. So large a difference is rare in our runs, and either calculation's Born charges may be far off, as may any figure that rests on them.", "In r²SCAN the gap is under 0.3 eV, so the crystal was relaxed again in r²SCAN+U, with a U of 2.5 eV on Fe. These results are for that crystal, and the structure that is given is the one from which it began. The new cell is 1.1% larger, and its gap on the k-mesh is 0.96 eV.", "Of the 3.72 that the ions add to the mean permittivity, 0.53 comes from the vibration at 80 cm⁻¹ (kinetic energy 39% N, 27% C, 14% Fe and 11% F) and 0.43 from that at 160 cm⁻¹ (44% Fe, 35% F and 19% N). The polar vibrations' mean frequency, weighted by what each adds and taken over inverse squares, is 147 cm⁻¹.", "The lowest optical vibration's kinetic energy is 62% F, 21% N and 14% C, and the highest one's 92% H.", "The crystal has no gap in r²SCAN, and a separate run found one of 0.51 eV in HSE06.", "Where the gap without exact exchange is narrow or closed, as it is here, HSE06's electronic permittivity can be far off.", "The structure's symmetry forbids piezoelectricity.", "For comparison, the crystal was relaxed again and calculated wholly in PBEsol, with a U of 3.5 eV on Fe. Against the new cell's, its volume there is the same. Its gap on the k-mesh is then 0.92 eV. That gives a mean electronic permittivity of 3.17 and a static one of 7.34, with the lowest vibration at 55 cm⁻¹. That relaxation, and any run in PBEsol with phonons or Berry phases, count in this record's times, but not in its values.", "The remaining notes are on the crystal's structure and ground state.", "The crystal's relaxation began in space group Imma with 30 atoms in the primitive cell, and didn't keep that symmetry.", "The ground state's Fermi level lies about 0.3 eV above a gap of about 1.5 eV, with 2 electrons between them for every 30 atoms."]}, "run_times": {"this_property": ["r²SCAN+U single point, 4 runs (30 atoms, spin-polarised): from 9 s (3×3×3 k-mesh) to 51 s (120 k-points) on 16 vCPUs (AMD EPYC), summing to 1.9 min.", "r²SCAN+U search for the lowest filling of the orbitals (30 atoms, 2×2×2 k-mesh, spin-polarised, light settings): 7.7 min on 4 vCPUs (AMD EPYC).", "r²SCAN+U relaxation (30 atoms, 60 k-points, spin-polarised, 12 steps): 57 s on 16 vCPUs (AMD EPYC).", "r²SCAN+U single point with band energies, 3 runs (30 atoms, 120 k-points, spin-polarised): from 34 s (bands at 30 k-points) to 58 s (bands at 231 k-points) on 16 vCPUs (AMD EPYC), summing to 2.1 min.", "r²SCAN+U finite-difference Γ-point phonons with their ground state, 2 runs (30 atoms, spin-polarised): 56 min (80 k-points) and 3.5 h (294 k-points) on 16 vCPUs (AMD EPYC).", "r²SCAN+U single point with Berry-phase polarisation, 49 runs (30 atoms, 5×5×5 k-mesh, spin-polarised): 35 s to 1.9 min each on 16 vCPUs, summing to 54 min.", "HSE06 single point (30 atoms, 3×3×3 k-mesh, spin-polarised): 10 min on 16 vCPUs (AMD EPYC).", "HSE06 DFPT permittivity and Born charges with their ground state (30 atoms, 3×3×3 k-mesh, further k-points of its own for the field's response, spin-polarised): 11 min on 32 vCPUs (AMD EPYC).", "PBEsol+U single point, 4 runs (30 atoms, spin-polarised): from 10 s (3×3×3 k-mesh) to 33 s (128 k-points) on 16 vCPUs (AMD EPYC), summing to 85 s.", "PBEsol+U search for the lowest filling of the orbitals (30 atoms, 2×2×2 k-mesh, spin-polarised, light settings): 1.8 min on 4 vCPUs (AMD EPYC).", "PBEsol+U relaxation, 2 runs (30 atoms, spin-polarised): 19 s (3×3×3 k-mesh, 7 steps) and 21 s (60 k-points, 2 steps) on 16 vCPUs (AMD EPYC).", "PBEsol+U single point with band energies, 2 runs (30 atoms, 120 k-points, spin-polarised): 42 s (bands at 112 k-points) and 64 s (bands at 231 k-points) on 16 vCPUs (AMD EPYC).", "PBEsol+U DFPT Γ-point phonons, permittivity and Born charges with their ground state (30 atoms, 80 k-points, 96-point k-mesh for the field's response in a reduced basis, spin-polarised): 3.8 h on 16 vCPUs (AMD EPYC).", "Together these used 158 vCPU-hours."]}}